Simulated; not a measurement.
{"formula": "KTlIn2Te4", "space_group": "I422", "property": "electric field gradients and quadrupole couplings", "method": {"name": "r²SCAN+rVV10", "program": "dft", "known_error": "In our tests on 74 crystals, 83 quadrupole couplings of various elements lay typically 10% from the measured ones, and within 25% four times in five, though small ones can be far off."}, "notes": ["The gradients are for atoms at rest. Vzz is the tensor's principal value of largest size. A coupling is the size of eQVzz/h, for the isotope's tabulated quadrupole moment Q (Stone, IAEA, INDC(NDS)-0833, 2021).", "Spin–orbit coupling is left out, which can move the gradients at and beside Tl, In and Te. In our tests it moved some heavy elements' by next to nothing, and Bi's in Bi₂Se₃ by over half.", "We haven't compared a gradient at Tl with measurement, so the known error doesn't cover it.", "The remaining notes are on the crystal's structure and ground state.", "The gap in r²SCAN+rVV10 is typically 20 to 30% too narrow, by our tests.", "With spin–orbit coupling a gap in r²SCAN+rVV10 is usually too narrow, so it needn't be nearer the real one than the gap without."], "structure": {"cell": {"a": 8.533, "c": 7.273}, "sites": [["K", "2a", 0, 0, 0], ["Tl", "2b", 0, 0, 0.5], ["In", "4c", 0, 0.5, 0], ["Te", "8j", 0.3207, 0.8207, 0.25]], "relaxed_in": "r²SCAN+rVV10", "starting_structure": "a calculated one from the Open Quantum Materials Database"}, "values": {"sites": {"K": {"Vzz_1e21_V_per_m2": 0.64, "asymmetry": 0.0, "isotope": "39K", "quadrupole_coupling_size_MHz": 0.931, "highest_NQR_line_MHz": 0.466}, "Tl": {"Vzz_1e21_V_per_m2": 2.6, "asymmetry": 0.0}, "In": {"Vzz_1e21_V_per_m2": -2.0, "asymmetry": 0.14, "Vzz_axis": "along c", "isotope": "115In", "quadrupole_coupling_size_MHz": 37.4, "highest_NQR_line_MHz": 6.21}, "Te": {"Vzz_1e21_V_per_m2": -32.6, "asymmetry": 0.42}}}, "ground_state": {"method": "r²SCAN+rVV10", "program": "dft", "energy_above_hull_meV_per_atom": 0, "magnetic_order": "none"}, "notes_on_the_results": {"notes": ["By Löwdin's projections, In's p orbital along the axis of Vzz holds 0.56 electrons, and the two across it 0.58 each on average. These counts move charge from anions to cations, so they compare only between sites with like neighbours, and to about 0.03 electron. In our tests an imbalance of under 0.2 electron followed the gradient poorly."]}, "run_times": {"this_property": ["r²SCAN+rVV10 single point with electric field gradients (8 atoms, 144 k-points): 14 s on 4 vCPUs (AMD EPYC).", "r²SCAN+rVV10 single point (8 atoms, 144 k-points): 48 s on 4 vCPUs (Intel Xeon).", "Together these used 4.1 vCPU-minutes."]}}